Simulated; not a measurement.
{"material": "Ti₂Cu₃ on InAlAs₂(001)", "family": "metallic compounds on III–V and II–VI semiconductors", "design": {"semiconductor": "InAlAs2", "face": "(001)", "contact": "Ti2Cu3"}, "name": "Ti₂Cu₃ on InAlAs₂(001)", "semiconductor": "InAlAs2", "semiconductor_face": "(001)", "contact": "Ti2Cu3", "contact_structure": "relaxed from COD 1525232", "contact_space_group": "P4/nmm", "spin": "none, so any magnetic order is left out", "terminating_element": null, "segregated_element": null, "method": "Periodic cells of alternating semiconductor and contact, each with two interfaces and its own orientation of the contact, which takes the strain. The learned potential PET-MAD chose each cell's endings and arrangement. Our DFT code then relaxed all but the semiconductor's middle in r²SCAN (PAW, 480 eV). A barrier joins r²SCAN's Fermi level to the bulk's HSE06 band edges through the electrostatic potential in that middle, with spin–orbit coupling in the valence edge. It and the interface energy are means of the cell's two interfaces. The interface energy is against the bulk semiconductor and the strained contact, whose strain energy is the learned potential's, at the chemical potentials given, which are in the middle of any range that is left free, and against the pure element for any added atoms. That with no reservoir has each cell at the potentials that favour it least, of those that the two crystals allow with the difference between the two mixed elements held as given. A relaxation has settled once its forces are under 0.12 eV/Å and the next step promises under 0.03 eV, or once they are under 0.35 eV/Å and two steps have gained under 0.03 eV.", "check_against_measurements": {"summary": "This method failed its comparison with measurements on such contacts. Against 47 published barriers of cleanly laid contacts on III–V crystals, nearly all pure metals and two on an antimony-covered face, it was 0.30 eV off (root mean square), and 0.19 eV too low on average. The difference between two contacts on one crystal was 0.22 eV off, which is worse than the 0.17 eV of predicting none, though the difference between two semiconductors under one metal did beat that. These compounds, the ordered alloys and interface energies are unchecked. So these values are this method's, and aren't known to be a real contact's.", "properties": {}}, "notes": ["arsenic's chemical potential is against its layers as r²SCAN relaxed them, which lie much further apart than in grey arsenic", "every interface is clean and at 0 K; the search lets the outer 3 to 4 Å of each crystal mix, which for a reactive metal can take up most or all of the contact, as that may be only 11 Å thick", "the search is short and can miss the lowest arrangement, and the barriers have no image lowering or band bending", "the k-mesh is shifted to leave out the zone's centre, so states at a band's very edge aren't sampled; a negative barrier means that the Fermi level lies in the band, and its size is rough", "VASP supplied the band edges' small steps from the k-mesh to the true extrema, and the spin–orbit shift", "the two mixed elements' chemical potentials differ as the energies of formation of InAs and AlAs do, or as nearly as the contact allows", "InAlAs₂ is an ordered crystal, which stands for the alloy with equal parts"], "caution": "Some of these results are doubtful; see the notes after them.", "electron_barrier_eV": 0.48, "hole_barrier_eV": 0.88, "hse06_band_gap_eV": 1.36, "interface_energy_J_per_m2": -0.23, "interface_energy_with_no_reservoir_J_per_m2": 0.29, "values_are": "means over the cells", "cells_without_a_result": 0, "barrier_standard_error_eV": 0.15, "barrier_standard_error_is": "from these cells' scatter", "chemical_potentials_against_the_elements_eV": {"In": -0.37, "Al": -0.85, "As": -0.37, "Ti": -0.16, "Cu": -0.11}, "cells": [{"contact_face": "(001)", "contact_strains_percent": [5.2, 5.2], "area_angstrom2": 86.3, "formula": "Al20As48Cu48In20Ti48", "electron_barrier_eV": 0.63, "hole_barrier_eV": 0.73, "interface_energy_J_per_m2": -0.46, "rough_electron_barriers_at_the_semiconductors_upper_and_lower_faces_from_the_field_in_its_middle_eV": [0.8, 0.46], "k_mesh": [4, 4, 1], "largest_force_eV_per_angstrom": 0.085, "relaxation_settled": true, "thickest_mixed_layer_angstrom": 0.0, "contact_atoms": 96, "contact_atoms_over_3.6_angstrom_from_the_semiconductors": 67, "structure_from_the_learned_potential": {"lattice_angstrom": [[4.156, 8.311, 0.0], [-8.311, 4.156, 0.0], [-1.141, -1.502, 41.575]], "species": ["Cu", "Cu", "Cu", "Cu", "Cu", "Cu", "Cu", "Cu", "Ti", "Ti", "Ti", "Ti", "Ti", "Ti", "Ti", "Ti", "Ti", "Ti", "Ti", "Ti", "Ti", "Ti", "Ti", "Ti", "As", "As", "As", "As", "As", "As", "In", "In", "In", "In", "In", "As", "As", "As", "As", "As", "Al", "Al", "Al", "Al", "Al", "As", "As", "As", "As", "As", "In", "In", "In", "In", "In", "As", "As", "As", "As", "As", "Al", "Al", "Al", "Al", "Al", "As", "As", "As", "As", "As", "In", "In", "In", "In", "In", "As", "As", "As", "As", "As", "Al", "Al", "Al", "Al", "Al", "As", "As", "As", "As", "As", "In", "In", "In", "In", "In", "As", "As", "As", "As", "As", "Al", "Al", "Al", "Al", "Al", "As", "As", "As", "As", "As", "As", "As", "Ti", "Ti", "Ti", "Ti", "Ti", "Ti", "Ti", "Ti", "Ti", "Ti", "Ti", "Ti", "Ti", "Ti", "Ti", "Ti", "Cu", "Cu", "Cu", "Cu", "Cu", "Cu", "Cu", "Cu", "Cu", "Cu", "Cu", "Cu", "Cu", "Cu", "Cu", "Cu", "Ti", "Ti", "Ti", "Ti", "Ti", "Ti", "Ti", "Ti", "Cu", "Cu", "Cu", "Cu", "Cu", "Cu", "Cu", "Cu", "Cu", "Cu", "Cu", "Cu", "Cu", "Cu", "Cu", "Cu", "Ti", "Ti", "Ti", "Ti", "Ti", "Ti", "Ti", "Ti", "Cu", "Cu", "Cu", "Cu", "Cu", "Cu", "Cu", "Cu"], "cartesian_positions_angstrom": [[0.654, 3.926, -16.238], [2.751, 8.086, -16.24], [-2.564, 3.128, -16.198], [-6.637, 5.281, -16.207], [-0.503, 7.293, -16.203], [-4.547, 9.429, -16.201], [-3.512, 6.028, -16.179], [-1.434, 10.16, -16.18], [1.603, 6.12, -14.991], [-0.475, 1.966, -14.958], [0.661, 9.235, -14.867], [-5.55, 7.247, -14.863], [-3.467, 11.395, -14.88], [-1.428, 5.104, -14.862], [-4.617, 4.052, -14.841], [-2.54, 8.204, -14.796], [0.631, 4.062, -13.334], [2.685, 8.186, -13.303], [-6.696, 5.208, -13.212], [-2.431, 2.949, -13.165], [-0.361, 7.115, -13.214], [-4.666, 9.367, -13.174], [-3.521, 6.143, -13.138], [-1.446, 10.295, -13.095], [-4.547, 4.068, -12.211], [0.68, 9.138, -12.18], [-3.588, 11.482, -12.23], [-5.677, 7.309, -12.164], [-1.332, 4.98, -12.142], [-2.522, 8.252, -12.076], [2.092, 6.162, -10.659], [-2.057, 2.401, -10.297], [-6.26, 5.568, -10.138], [-2.034, 10.438, -10.096], [-2.092, 6.44, -9.996], [0.159, 6.29, -8.701], [-4.28, 10.375, -8.693], [-0.029, 2.069, -8.626], [-4.065, 2.109, -8.554], [-4.223, 6.212, -8.55], [-4.134, 4.148, -7.176], [-4.186, 8.355, -7.263], [-0.049, -0.024, -7.281], [0.032, 4.178, -7.305], [0.04, 8.322, -7.25], [-6.265, 4.155, -5.921], [-6.241, 8.315, -5.91], [2.081, 8.306, -5.887], [-2.026, 4.163, -5.907], [-2.077, 8.308, -5.942], [-2.078, 10.389, -4.298], [-6.233, 6.233, -4.298], [2.078, 6.233, -4.298], [-2.078, 2.078, -4.298], [-2.078, 6.233, -4.298], [-4.156, 2.078, -2.695], [-4.156, 6.233, -2.695], [-4.156, 10.389, -2.695], [0.0, 2.078, -2.695], [0.0, 6.233, -2.695], [-4.156, 4.156, -1.348], [-4.156, 8.311, -1.348], [0.0, 0.0, -1.348], [0.0, 4.156, -1.348], [0.0, 8.311, -1.348], [-6.233, 4.156, 0.0], [-6.233, 8.311, 0.0], [2.078, 8.311, 0.0], [-2.078, 4.156, 0.0], [-2.078, 8.311, 0.0], [-2.078, 10.389, 1.603], [-6.233, 6.233, 1.603], [2.078, 6.233, 1.603], [-2.078, 2.078, 1.603], [-2.078, 6.233, 1.603], [-4.156, 2.078, 3.206], [-4.156, 6.233, 3.206], [-4.156, 10.389, 3.206], [0.0, 2.078, 3.206], [0.0, 6.233, 3.206], [-4.156, 4.156, 4.554], [-4.156, 8.311, 4.554], [0.0, 0.0, 4.554], [0.0, 4.156, 4.554], [0.0, 8.311, 4.554], [-6.238, 4.165, 5.946], [-6.238, 8.248, 5.89], [2.077, 8.272, 5.918], [-2.07, 4.189, 5.907], [-2.079, 8.347, 5.878], [-2.022, 6.307, 7.488], [-2.05, 2.083, 7.471], [1.994, 6.141, 7.492], [-2.095, 10.382, 7.532], [-6.216, 6.233, 7.582], [0.013, 10.296, 9.074], [-4.232, 10.33, 9.101], [-4.066, 6.217, 9.134], [0.002, 2.132, 9.182], [-0.02, 6.21, 9.208], [3.457, 8.317, 10.213], [-3.503, 4.037, 10.271], [0.838, 8.281, 10.39], [-4.176, 8.279, 10.463], [-0.853, 4.154, 10.405], [-5.842, 7.765, 12.3], [-2.566, 8.781, 12.327], [-3.634, 11.991, 12.391], [0.561, 9.879, 12.44], [-4.687, 4.627, 12.43], [-1.505, 5.717, 12.453], [1.545, 6.661, 12.509], [-2.492, 3.595, 13.366], [-1.583, 10.864, 13.38], [-3.658, 6.704, 13.398], [-4.669, 9.848, 13.408], [-0.488, 7.781, 13.416], [-6.769, 5.732, 13.431], [2.614, 8.829, 13.436], [0.486, 4.584, 13.494], [-2.615, 8.747, 15.046], [-5.705, 7.803, 15.067], [-4.644, 4.571, 15.069], [-3.648, 11.994, 15.073], [0.529, 9.902, 15.095], [-1.566, 5.723, 15.11], [1.573, 6.675, 15.124], [-0.497, 2.504, 15.162], [-1.687, 10.806, 16.402], [-0.422, 7.842, 16.416], [-3.752, 6.642, 16.413], [-6.584, 5.738, 16.415], [-4.549, 9.918, 16.412], [-2.477, 3.664, 16.431], [0.42, 4.59, 16.434], [2.476, 8.739, 16.435], [-1.577, 5.833, 17.689], [-0.472, 2.409, 17.7], [-5.717, 7.929, 17.672], [-4.641, 4.466, 17.674], [0.484, 9.996, 17.682], [1.576, 6.58, 17.692], [-3.656, 12.096, 17.673], [-2.59, 8.637, 17.663], [-3.734, 6.659, 18.962], [-2.491, 3.65, 18.97], [0.43, 4.594, 18.968], [-6.629, 5.749, 18.96], [-1.67, 10.82, 18.957], [-0.432, 7.815, 18.962], [2.492, 8.756, 18.966], [-4.57, 9.913, 18.955], [-1.592, 5.852, 20.276], [-0.469, 2.386, 20.27], [-5.72, 7.964, 20.27], [-4.641, 4.448, 20.279], [0.471, 10.012, 20.273], [1.593, 6.551, 20.266], [-3.656, 12.124, 20.268], [-2.577, 8.612, 20.273], [-3.803, 6.626, 21.522], [-2.44, 3.667, 21.519], [0.36, 4.566, 21.504], [-6.559, 5.793, 21.513], [-1.734, 10.787, 21.517], [-0.368, 7.829, 21.514], [2.426, 8.729, 21.504], [-4.487, 9.952, 21.509], [-1.592, 5.778, 22.827], [-0.493, 2.454, 22.806], [-5.712, 7.902, 22.824], [-4.658, 4.526, 22.842], [0.481, 9.936, 22.827], [1.586, 6.613, 22.804], [-3.642, 12.061, 22.82], [-2.579, 8.68, 22.837], [-3.786, 6.647, 24.138], [-2.465, 3.641, 24.111], [0.381, 4.579, 24.071], [-6.586, 5.795, 24.109], [-1.712, 10.803, 24.123], [-0.384, 7.794, 24.107], [2.451, 8.737, 24.076], [-4.503, 9.947, 24.101]]}, "structure_relaxed_in_r2scan": {"lattice_angstrom": [[4.156, 8.311, 0.0], [-8.311, 4.156, 0.0], [-1.142, -1.501, 41.582]], "species": ["Cu", "Cu", "Cu", "Cu", "Cu", "Cu", "Cu", "Cu", "Ti", "Ti", "Ti", "Ti", "Ti", "Ti", "Ti", "Ti", "Ti", "Ti", "Ti", "Ti", "Ti", "Ti", "Ti", "Ti", "As", "As", "As", "As", "As", "As", "In", "In", "In", "In", "In", "As", "As", "As", "As", "As", "Al", "Al", "Al", "Al", "Al", "As", "As", "As", "As", "As", "In", "In", "In", "In", "In", "As", "As", "As", "As", "As", "Al", "Al", "Al", "Al", "Al", "As", "As", "As", "As", "As", "In", "In", "In", "In", "In", "As", "As", "As", "As", "As", "Al", "Al", "Al", "Al", "Al", "As", "As", "As", "As", "As", "In", "In", "In", "In", "In", "As", "As", "As", "As", "As", "Al", "Al", "Al", "Al", "Al", "As", "As", "As", "As", "As", "As", "As", "Ti", "Ti", "Ti", "Ti", "Ti", "Ti", "Ti", "Ti", "Ti", "Ti", "Ti", "Ti", "Ti", "Ti", "Ti", "Ti", "Cu", "Cu", "Cu", "Cu", "Cu", "Cu", "Cu", "Cu", "Cu", "Cu", "Cu", "Cu", "Cu", "Cu", "Cu", "Cu", "Ti", "Ti", "Ti", "Ti", "Ti", "Ti", "Ti", "Ti", "Cu", "Cu", "Cu", "Cu", "Cu", "Cu", "Cu", "Cu", "Cu", "Cu", "Cu", "Cu", "Cu", "Cu", "Cu", "Cu", "Ti", "Ti", "Ti", "Ti", "Ti", "Ti", "Ti", "Ti", "Cu", "Cu", "Cu", "Cu", "Cu", "Cu", "Cu", "Cu"], "cartesian_positions_angstrom": [[0.628, 4.014, -16.221], [2.736, 8.171, -16.225], [-2.531, 3.072, -16.175], [-6.613, 5.187, -16.182], [-0.456, 7.226, -16.183], [-4.507, 9.326, -16.183], [-3.544, 6.085, -16.152], [-1.446, 10.214, -16.152], [1.65, 6.123, -14.994], [-0.437, 1.982, -14.953], [0.66, 9.228, -14.84], [-5.589, 7.228, -14.843], [-3.495, 11.364, -14.848], [-1.447, 5.101, -14.833], [-4.59, 4.045, -14.824], [-2.51, 8.188, -14.815], [0.633, 4.074, -13.299], [2.708, 8.2, -13.31], [-6.71, 5.197, -13.224], [-2.415, 2.933, -13.174], [-0.354, 7.1, -13.22], [-4.642, 9.349, -13.166], [-3.539, 6.142, -13.13], [-1.427, 10.288, -13.12], [-4.544, 4.047, -12.132], [0.69, 9.112, -12.152], [-3.584, 11.492, -12.179], [-5.682, 7.287, -12.144], [-1.351, 4.977, -12.123], [-2.495, 8.243, -12.076], [2.033, 6.156, -10.704], [-2.05, 2.434, -10.323], [-6.257, 5.556, -10.13], [-2.046, 10.433, -10.094], [-2.099, 6.451, -10.006], [0.154, 6.292, -8.695], [-4.302, 10.368, -8.702], [-0.039, 2.07, -8.623], [-4.064, 2.12, -8.56], [-4.225, 6.218, -8.535], [-4.141, 4.155, -7.177], [-4.186, 8.354, -7.261], [-0.056, -0.028, -7.291], [0.027, 4.178, -7.304], [0.034, 8.325, -7.255], [-6.273, 4.154, -5.916], [-6.244, 8.316, -5.904], [2.076, 8.31, -5.885], [-2.032, 4.163, -5.902], [-2.078, 8.311, -5.935], [-2.078, 10.389, -4.298], [-6.233, 6.233, -4.298], [2.078, 6.233, -4.298], [-2.078, 2.078, -4.298], [-2.078, 6.233, -4.298], [-4.156, 2.078, -2.695], [-4.156, 6.233, -2.695], [-4.156, 10.389, -2.695], [0.0, 2.078, -2.695], [0.0, 6.233, -2.695], [-4.156, 4.156, -1.348], [-4.156, 8.311, -1.348], [0.0, 0.0, -1.348], [0.0, 4.156, -1.348], [0.0, 8.311, -1.348], [-6.233, 4.156, 0.0], [-6.233, 8.311, 0.0], [2.078, 8.311, 0.0], [-2.078, 4.156, 0.0], [-2.078, 8.311, 0.0], [-2.078, 10.389, 1.603], [-6.233, 6.233, 1.603], [2.078, 6.233, 1.603], [-2.078, 2.078, 1.603], [-2.078, 6.233, 1.603], [-4.156, 2.078, 3.206], [-4.156, 6.233, 3.206], [-4.156, 10.389, 3.206], [0.0, 2.078, 3.206], [0.0, 6.233, 3.206], [-4.156, 4.156, 4.554], [-4.156, 8.311, 4.554], [0.0, 0.0, 4.554], [0.0, 4.156, 4.554], [0.0, 8.311, 4.554], [-6.241, 4.172, 5.934], [-6.239, 8.262, 5.877], [2.077, 8.278, 5.914], [-2.07, 4.19, 5.904], [-2.082, 8.354, 5.863], [-2.025, 6.32, 7.481], [-2.069, 2.086, 7.488], [1.99, 6.144, 7.492], [-2.104, 10.386, 7.519], [-6.24, 6.248, 7.569], [-0.018, 10.294, 9.079], [-4.232, 10.33, 9.089], [-4.094, 6.245, 9.095], [-0.005, 2.13, 9.189], [-0.027, 6.237, 9.194], [3.461, 8.3, 10.23], [-3.54, 4.072, 10.229], [0.856, 8.294, 10.409], [-4.172, 8.285, 10.475], [-0.924, 4.179, 10.333], [-5.82, 7.76, 12.286], [-2.554, 8.785, 12.3], [-3.637, 11.999, 12.379], [0.578, 9.866, 12.421], [-4.682, 4.64, 12.39], [-1.465, 5.653, 12.441], [1.55, 6.682, 12.462], [-2.511, 3.582, 13.411], [-1.572, 10.864, 13.371], [-3.614, 6.686, 13.386], [-4.665, 9.866, 13.402], [-0.492, 7.767, 13.44], [-6.77, 5.732, 13.408], [2.623, 8.846, 13.461], [0.517, 4.587, 13.506], [-2.616, 8.764, 15.035], [-5.674, 7.778, 15.049], [-4.648, 4.592, 15.052], [-3.63, 11.977, 15.066], [0.523, 9.858, 15.077], [-1.546, 5.671, 15.102], [1.58, 6.71, 15.107], [-0.492, 2.538, 15.158], [-1.624, 10.833, 16.382], [-0.489, 7.785, 16.396], [-3.678, 6.665, 16.39], [-6.641, 5.719, 16.407], [-4.6, 9.889, 16.389], [-2.557, 3.618, 16.416], [0.521, 4.628, 16.416], [2.547, 8.775, 16.419], [-1.555, 5.753, 17.683], [-0.483, 2.476, 17.7], [-5.687, 7.872, 17.665], [-4.658, 4.521, 17.667], [0.494, 9.922, 17.677], [1.58, 6.641, 17.687], [-3.64, 12.043, 17.666], [-2.597, 8.692, 17.659], [-3.686, 6.667, 18.952], [-2.539, 3.622, 18.964], [0.488, 4.613, 18.959], [-6.667, 5.731, 18.959], [-1.628, 10.834, 18.949], [-0.468, 7.783, 18.955], [2.542, 8.778, 18.962], [-4.6, 9.893, 18.949], [-1.57, 5.786, 20.281], [-0.485, 2.449, 20.28], [-5.693, 7.905, 20.278], [-4.664, 4.497, 20.286], [0.482, 9.951, 20.281], [1.588, 6.609, 20.273], [-3.64, 12.071, 20.279], [-2.589, 8.658, 20.281], [-3.741, 6.633, 21.522], [-2.501, 3.649, 21.524], [0.432, 4.59, 21.506], [-6.618, 5.774, 21.522], [-1.685, 10.8, 21.521], [-0.417, 7.804, 21.519], [2.485, 8.757, 21.507], [-4.536, 9.928, 21.516], [-1.566, 5.728, 22.839], [-0.507, 2.508, 22.819], [-5.689, 7.848, 22.84], [-4.68, 4.563, 22.856], [0.495, 9.892, 22.842], [1.584, 6.665, 22.814], [-3.632, 12.013, 22.84], [-2.591, 8.715, 22.852], [-3.711, 6.645, 24.148], [-2.529, 3.633, 24.138], [0.461, 4.605, 24.078], [-6.66, 5.77, 24.134], [-1.652, 10.81, 24.146], [-0.436, 7.78, 24.134], [2.515, 8.769, 24.088], [-4.56, 9.917, 24.132]]}}, {"contact_face": "(001)", "contact_strains_percent": [-0.8, -0.8], "area_angstrom2": 86.3, "formula": "Al20As46Cu54In20Ti57", "electron_barrier_eV": 0.33, "hole_barrier_eV": 1.03, "interface_energy_J_per_m2": -0.01, "rough_electron_barriers_at_the_semiconductors_upper_and_lower_faces_from_the_field_in_its_middle_eV": [0.21, 0.44], "k_mesh": [4, 4, 1], "largest_force_eV_per_angstrom": 0.106, "relaxation_settled": true, "thickest_mixed_layer_angstrom": 1.9, "contact_atoms": 111, "contact_atoms_over_3.6_angstrom_from_the_semiconductors": 81, "structure_from_the_learned_potential": {"lattice_angstrom": [[4.156, 8.311, 0.0], [-8.311, 4.156, 0.0], [4.953, 0.31, 42.518]], "species": ["Cu", "Cu", "Cu", "Cu", "Cu", "Cu", "Cu", "Cu", "Cu", "Ti", "Ti", "Ti", "Ti", "Ti", "Ti", "Ti", "Ti", "Ti", "Ti", "Ti", "Ti", "Ti", "Ti", "Ti", "Ti", "Ti", "Ti", "As", "As", "As", "As", "As", "Ti", "In", "In", "In", "Ti", "In", "As", "As", "As", "As", "As", "In", "Al", "Al", "Al", "Al", "Al", "As", "As", "As", "As", "As", "In", "In", "In", "In", "In", "As", "As", "As", "As", "As", "Al", "Al", "Al", "Al", "Al", "As", "As", "As", "As", "As", "In", "In", "In", "In", "In", "As", "As", "As", "As", "As", "Al", "Al", "Al", "Al", "Al", "As", "As", "As", "As", "As", "In", "In", "In", "In", "In", "As", "As", "As", "As", "As", "Al", "Al", "Al", "Al", "Al", "Ti", "As", "As", "As", "As", "As", "As", "Ti", "Ti", "Ti", "Ti", "Ti", "Ti", "Ti", "Ti", "Ti", "Ti", "Ti", "Ti", "Ti", "Ti", "Ti", "Ti", "Ti", "Ti", "Cu", "Cu", "Cu", "Cu", "Cu", "Cu", "Cu", "Cu", "Cu", "Cu", "Cu", "Cu", "Cu", "Cu", "Cu", "Cu", "Cu", "Cu", "Ti", "Ti", "Ti", "Ti", "Ti", "Ti", "Ti", "Ti", "Ti", "Cu", "Cu", "Cu", "Cu", "Cu", "Cu", "Cu", "Cu", "Cu", "Cu", "Cu", "Cu", "Cu", "Cu", "Cu", "Cu", "Cu", "Cu", "Ti", "Ti", "Ti", "Ti", "Ti", "Ti", "Ti", "Ti", "Ti", "Cu", "Cu", "Cu", "Cu", "Cu", "Cu", "Cu", "Cu", "Cu"], "cartesian_positions_angstrom": [[-7.698, 4.847, -16.488], [-4.942, 10.123, -16.504], [0.539, 7.452, -16.461], [-6.174, 7.491, -16.416], [-4.932, 3.33, -16.422], [-2.067, 8.946, -16.425], [-1.993, 1.996, -16.422], [-3.514, 6.035, -16.362], [-0.881, 4.747, -16.381], [2.731, 8.145, -15.195], [-2.892, 10.991, -15.117], [1.291, 5.367, -15.098], [-0.005, 9.593, -15.024], [-5.613, 5.418, -14.989], [-4.163, 8.204, -14.902], [-1.498, 6.816, -14.893], [0.003, 2.634, -14.864], [-2.847, 3.984, -14.865], [0.709, 7.438, -13.451], [-5.026, 10.405, -13.31], [-2.061, 9.078, -13.253], [-5.087, 3.293, -13.284], [-2.039, 1.742, -13.269], [-6.244, 7.611, -13.232], [-7.674, 4.535, -13.194], [-0.692, 4.744, -13.15], [-3.567, 6.105, -13.106], [-4.162, 8.367, -12.118], [-1.274, 7.0, -12.031], [0.099, 2.598, -11.98], [-2.961, 3.787, -12.118], [2.239, 8.034, -11.589], [0.196, 9.604, -11.306], [-5.637, 5.45, -11.031], [-2.47, 10.759, -10.86], [1.932, 5.518, -10.416], [-0.094, 0.591, -10.245], [-2.007, 5.684, -9.729], [-0.262, 10.376, -8.802], [-4.237, 10.52, -8.829], [-4.341, 6.255, -8.731], [0.327, 2.101, -8.372], [0.184, 6.245, -8.486], [-1.956, 2.845, -9.582], [-4.236, 4.162, -7.355], [-4.129, 8.391, -7.386], [-0.026, -0.044, -7.169], [0.063, 4.228, -7.098], [-0.005, 8.389, -7.3], [-6.234, 4.134, -5.897], [-6.123, 8.33, -5.885], [2.036, 8.326, -5.897], [-2.132, 4.145, -5.942], [-2.088, 8.315, -5.966], [-2.078, 10.389, -4.298], [-6.233, 6.233, -4.298], [2.078, 6.233, -4.298], [-2.078, 2.078, -4.298], [-2.078, 6.233, -4.298], [-4.156, 2.078, -2.695], [-4.156, 6.233, -2.695], [-4.156, 10.389, -2.695], [0.0, 2.078, -2.695], [0.0, 6.233, -2.695], [-4.156, 4.156, -1.348], [-4.156, 8.311, -1.348], [0.0, 0.0, -1.348], [0.0, 4.156, -1.348], [0.0, 8.311, -1.348], [-6.233, 4.156, 0.0], [-6.233, 8.311, 0.0], [2.078, 8.311, 0.0], [-2.078, 4.156, 0.0], [-2.078, 8.311, 0.0], [-2.078, 10.389, 1.603], [-6.233, 6.233, 1.603], [2.078, 6.233, 1.603], [-2.078, 2.078, 1.603], [-2.078, 6.233, 1.603], [-4.156, 2.078, 3.206], [-4.156, 6.233, 3.206], [-4.156, 10.389, 3.206], [0.0, 2.078, 3.206], [0.0, 6.233, 3.206], [-4.156, 4.156, 4.554], [-4.156, 8.311, 4.554], [0.0, 0.0, 4.554], [0.0, 4.156, 4.554], [0.0, 8.311, 4.554], [-6.233, 4.049, 5.885], [-6.219, 8.314, 5.87], [2.083, 8.348, 5.908], [-2.089, 4.211, 5.949], [-2.094, 8.262, 5.975], [-6.1, 6.171, 7.356], [2.072, 6.242, 7.442], [-2.077, 2.126, 7.512], [-2.127, 10.336, 7.572], [-2.117, 6.222, 7.67], [0.17, 2.25, 8.942], [-0.01, 10.308, 9.135], [0.073, 6.261, 9.164], [-4.256, 10.427, 9.173], [-4.283, 6.224, 9.265], [-0.05, 0.19, 10.196], [0.935, 4.235, 10.263], [-4.32, 4.031, 10.448], [0.301, 8.298, 10.544], [-4.743, 8.885, 11.1], [-5.735, 6.42, 11.503], [-1.83, 0.992, 11.664], [-6.552, 3.803, 11.774], [-1.423, 8.046, 12.312], [-2.944, 5.021, 12.31], [1.598, 6.346, 12.425], [0.168, 3.385, 12.457], [-0.67, 5.707, 13.292], [-3.541, 7.268, 13.41], [-2.122, 2.826, 13.464], [-4.668, 11.384, 13.524], [0.788, 8.544, 13.523], [-6.014, 8.418, 13.592], [-2.073, 10.101, 13.582], [-7.494, 5.5, 13.679], [-4.905, 4.262, 13.696], [-1.339, 7.816, 15.126], [1.457, 6.381, 15.15], [-2.733, 5.065, 15.134], [0.044, 3.62, 15.168], [-4.093, 9.257, 15.359], [-5.437, 6.381, 15.334], [-4.108, 2.213, 15.361], [-1.349, 0.903, 15.409], [-6.892, 3.617, 15.543], [-0.664, 5.711, 16.605], [2.1, 4.285, 16.682], [0.76, 8.363, 16.695], [-3.336, 7.189, 16.688], [-2.05, 3.093, 16.699], [-4.712, 4.289, 16.762], [0.787, 1.64, 16.77], [-2.006, 9.776, 16.785], [3.375, 7.152, 16.796], [-6.9, 3.614, 18.063], [-4.067, 2.16, 18.0], [-1.34, 1.004, 18.003], [-4.167, 9.24, 18.003], [-1.264, 7.743, 17.98], [1.374, 6.296, 17.975], [-5.383, 6.391, 17.994], [-2.728, 5.143, 17.97], [0.018, 3.676, 17.968], [3.45, 7.159, 19.393], [-2.035, 9.84, 19.396], [0.805, 8.444, 19.374], [2.116, 4.277, 19.371], [-3.377, 7.187, 19.38], [-0.664, 5.705, 19.377], [0.791, 1.589, 19.383], [-4.784, 4.287, 19.384], [-2.072, 3.023, 19.377], [-6.909, 3.614, 20.777], [-4.116, 2.151, 20.781], [-1.279, 1.022, 20.787], [-4.199, 9.272, 20.784], [-1.226, 7.803, 20.795], [1.42, 6.307, 20.782], [-5.361, 6.366, 20.786], [-2.789, 5.132, 20.79], [0.005, 3.614, 20.779], [3.43, 7.201, 22.031], [-2.086, 9.834, 22.036], [0.884, 8.432, 22.028], [2.099, 4.23, 22.024], [-3.348, 7.26, 22.032], [-0.672, 5.687, 22.033], [0.852, 1.588, 22.033], [-4.807, 4.244, 22.035], [-2.115, 3.045, 22.034], [-6.914, 3.63, 23.423], [-4.122, 2.181, 23.416], [-1.291, 0.948, 23.455], [-4.182, 9.231, 23.445], [-1.261, 7.805, 23.443], [1.427, 6.352, 23.437], [-5.405, 6.411, 23.449], [-2.757, 5.107, 23.43], [0.022, 3.623, 23.432], [3.425, 7.145, 24.836], [-2.112, 9.832, 24.79], [0.874, 8.414, 24.836], [2.073, 4.275, 24.844], [-3.328, 7.269, 24.848], [-0.629, 5.702, 24.828], [0.861, 1.6, 24.826], [-4.82, 4.261, 24.769], [-2.108, 3.027, 24.792]]}, "structure_relaxed_in_r2scan": {"lattice_angstrom": [[4.156, 8.311, 0.0], [-8.311, 4.156, 0.0], [5.047, 0.352, 42.455]], "species": ["Cu", "Cu", "Cu", "Cu", "Cu", "Cu", "Cu", "Cu", "Cu", "Ti", "Ti", "Ti", "Ti", "Ti", "Ti", "Ti", "Ti", "Ti", "Ti", "Ti", "Ti", "Ti", "Ti", "Ti", "Ti", "Ti", "Ti", "As", "As", "As", "As", "As", "Ti", "In", "In", "In", "Ti", "In", "As", "As", "As", "As", "As", "In", "Al", "Al", "Al", "Al", "Al", "As", "As", "As", "As", "As", "In", "In", "In", "In", "In", "As", "As", "As", "As", "As", "Al", "Al", "Al", "Al", "Al", "As", "As", "As", "As", "As", "In", "In", "In", "In", "In", "As", "As", "As", "As", "As", "Al", "Al", "Al", "Al", "Al", "As", "As", "As", "As", "As", "In", "In", "In", "In", "In", "As", "As", "As", "As", "As", "Al", "Al", "Al", "Al", "Al", "Ti", "As", "As", "As", "As", "As", "As", "Ti", "Ti", "Ti", "Ti", "Ti", "Ti", "Ti", "Ti", "Ti", "Ti", "Ti", "Ti", "Ti", "Ti", "Ti", "Ti", "Ti", "Ti", "Cu", "Cu", "Cu", "Cu", "Cu", "Cu", "Cu", "Cu", "Cu", "Cu", "Cu", "Cu", "Cu", "Cu", "Cu", "Cu", "Cu", "Cu", "Ti", "Ti", "Ti", "Ti", "Ti", "Ti", "Ti", "Ti", "Ti", "Cu", "Cu", "Cu", "Cu", "Cu", "Cu", "Cu", "Cu", "Cu", "Cu", "Cu", "Cu", "Cu", "Cu", "Cu", "Cu", "Cu", "Cu", "Ti", "Ti", "Ti", "Ti", "Ti", "Ti", "Ti", "Ti", "Ti", "Cu", "Cu", "Cu", "Cu", "Cu", "Cu", "Cu", "Cu", "Cu"], "cartesian_positions_angstrom": [[-7.805, 4.734, -16.411], [-5.034, 10.162, -16.418], [0.482, 7.426, -16.365], [-6.354, 7.409, -16.37], [-5.0, 3.283, -16.36], [-2.225, 8.832, -16.357], [-2.206, 1.934, -16.334], [-3.637, 6.033, -16.33], [-0.938, 4.671, -16.335], [2.632, 8.12, -14.967], [-2.977, 10.932, -15.032], [1.193, 5.318, -15.062], [-0.159, 9.527, -14.919], [-5.728, 5.359, -14.932], [-4.302, 8.144, -14.846], [-1.595, 6.754, -14.835], [-0.139, 2.57, -14.816], [-2.956, 3.977, -14.816], [0.586, 7.344, -13.363], [-5.074, 10.262, -13.286], [-2.22, 9.021, -13.189], [-5.205, 3.227, -13.228], [-2.194, 1.84, -13.219], [-6.37, 7.521, -13.212], [-7.744, 4.502, -13.12], [-0.8, 4.698, -13.105], [-3.673, 6.069, -13.085], [-4.321, 8.252, -11.961], [-1.38, 6.977, -11.875], [-0.025, 2.562, -11.88], [-3.127, 3.818, -12.004], [2.341, 8.053, -11.776], [0.143, 9.476, -11.269], [-5.715, 5.38, -10.979], [-2.509, 10.658, -10.774], [1.381, 5.512, -10.899], [-0.163, 0.549, -10.152], [-2.009, 5.617, -9.555], [-0.349, 10.362, -8.746], [-4.428, 10.567, -8.857], [-4.389, 6.245, -8.724], [0.306, 2.065, -8.318], [0.303, 6.206, -8.494], [-2.02, 2.763, -9.565], [-4.234, 4.154, -7.349], [-4.176, 8.43, -7.428], [-0.004, -0.08, -7.141], [0.066, 4.192, -7.102], [-0.004, 8.365, -7.306], [-6.219, 4.129, -5.861], [-6.131, 8.326, -5.868], [2.037, 8.322, -5.881], [-2.127, 4.16, -5.926], [-2.113, 8.303, -5.981], [-2.078, 10.389, -4.298], [-6.233, 6.233, -4.298], [2.078, 6.233, -4.298], [-2.078, 2.078, -4.298], [-2.078, 6.233, -4.298], [-4.156, 2.078, -2.695], [-4.156, 6.233, -2.695], [-4.156, 10.389, -2.695], [0.0, 2.078, -2.695], [0.0, 6.233, -2.695], [-4.156, 4.156, -1.348], [-4.156, 8.311, -1.348], [0.0, 0.0, -1.348], [0.0, 4.156, -1.348], [0.0, 8.311, -1.348], [-6.233, 4.156, 0.0], [-6.233, 8.311, 0.0], [2.078, 8.311, 0.0], [-2.078, 4.156, 0.0], [-2.078, 8.311, 0.0], [-2.078, 10.389, 1.603], [-6.233, 6.233, 1.603], [2.078, 6.233, 1.603], [-2.078, 2.078, 1.603], [-2.078, 6.233, 1.603], [-4.156, 2.078, 3.206], [-4.156, 6.233, 3.206], [-4.156, 10.389, 3.206], [0.0, 2.078, 3.206], [0.0, 6.233, 3.206], [-4.156, 4.156, 4.554], [-4.156, 8.311, 4.554], [0.0, 0.0, 4.554], [0.0, 4.156, 4.554], [0.0, 8.311, 4.554], [-6.232, 4.068, 5.884], [-6.223, 8.323, 5.86], [2.087, 8.354, 5.898], [-2.084, 4.202, 5.928], [-2.092, 8.282, 5.952], [-6.112, 6.19, 7.369], [2.087, 6.251, 7.444], [-2.064, 2.127, 7.512], [-2.122, 10.349, 7.577], [-2.102, 6.228, 7.626], [0.166, 2.269, 8.963], [0.008, 10.339, 9.13], [0.067, 6.285, 9.129], [-4.249, 10.428, 9.178], [-4.245, 6.323, 9.203], [-0.048, 0.192, 10.22], [0.943, 4.313, 10.297], [-4.307, 4.117, 10.378], [0.288, 8.298, 10.55], [-4.714, 8.821, 11.082], [-5.867, 6.371, 11.4], [-1.85, 1.04, 11.654], [-6.513, 3.774, 11.714], [-1.466, 8.026, 12.242], [-2.981, 5.04, 12.257], [1.599, 6.356, 12.347], [0.156, 3.373, 12.41], [-0.673, 5.698, 13.274], [-3.599, 7.268, 13.415], [-2.168, 2.859, 13.44], [-4.686, 11.293, 13.555], [0.725, 8.55, 13.504], [-6.056, 8.424, 13.578], [-2.097, 10.089, 13.536], [-7.534, 5.468, 13.638], [-4.936, 4.291, 13.685], [-1.38, 7.8, 15.093], [1.411, 6.395, 15.136], [-2.746, 5.047, 15.117], [0.01, 3.607, 15.149], [-4.101, 9.219, 15.324], [-5.495, 6.406, 15.298], [-4.139, 2.241, 15.308], [-1.38, 0.869, 15.323], [-6.917, 3.602, 15.452], [-0.676, 5.702, 16.612], [2.063, 4.333, 16.665], [0.696, 8.419, 16.67], [-3.386, 7.116, 16.675], [-2.057, 3.024, 16.675], [-4.763, 4.338, 16.724], [0.725, 1.596, 16.728], [-2.015, 9.78, 16.75], [3.392, 7.108, 16.752], [-6.906, 3.605, 18.019], [-4.102, 2.217, 17.977], [-1.378, 0.936, 17.972], [-4.165, 9.19, 17.981], [-1.32, 7.735, 17.946], [1.36, 6.362, 17.951], [-5.467, 6.42, 17.972], [-2.74, 5.072, 17.943], [0.012, 3.646, 17.939], [3.444, 7.126, 19.376], [-2.049, 9.829, 19.377], [0.748, 8.462, 19.357], [2.092, 4.307, 19.356], [-3.414, 7.139, 19.355], [-0.677, 5.691, 19.346], [0.747, 1.564, 19.368], [-4.815, 4.31, 19.366], [-2.07, 2.986, 19.358], [-6.917, 3.601, 20.776], [-4.135, 2.21, 20.78], [-1.33, 0.944, 20.783], [-4.172, 9.228, 20.78], [-1.297, 7.774, 20.786], [1.392, 6.359, 20.787], [-5.451, 6.39, 20.784], [-2.786, 5.072, 20.782], [0.012, 3.605, 20.778], [3.443, 7.146, 22.008], [-2.07, 9.834, 22.012], [0.787, 8.465, 22.005], [2.092, 4.284, 22.0], [-3.405, 7.18, 22.002], [-0.681, 5.675, 22.002], [0.782, 1.552, 22.008], [-4.84, 4.288, 22.01], [-2.089, 2.994, 22.006], [-6.918, 3.621, 23.42], [-4.132, 2.22, 23.412], [-1.334, 0.902, 23.435], [-4.172, 9.199, 23.429], [-1.316, 7.779, 23.423], [1.407, 6.378, 23.434], [-5.469, 6.407, 23.44], [-2.772, 5.063, 23.414], [0.027, 3.616, 23.415], [3.461, 7.111, 24.844], [-2.095, 9.834, 24.785], [0.771, 8.454, 24.836], [2.08, 4.312, 24.844], [-3.405, 7.181, 24.847], [-0.656, 5.679, 24.811], [0.766, 1.565, 24.826], [-4.848, 4.303, 24.815], [-2.06, 2.982, 24.792]]}}], "notes_on_the_results": {"notes": ["in cells 1 and 2 the two interfaces together are rich in the semiconductor's anions, as the search could choose among a face's endings and add atoms; a real contact with fewer to draw on could have another barrier", "in 1 of its 2 cells the two crystals have mixed, so the interface isn't abrupt: the barrier there is that of the mixed layer found, and not of the contact's own crystal and face, and the interface energy includes the heat of that reaction, as far as this thin cell and short search let it go", "the search could add or remove atoms at the chemical potentials given, as if from a reservoir, and the interface energy includes what that gained; had the two crystals been their only source, with pure elements left over or the alloy's proportions shifted, the same cells would give 0.29 J/m², or less if those elements reacted in turn", "along (001) this ordered alloy is a stack of pure planes, and the search tried only three of each face's four endings, so which parent compound's layer meets the contact, and a surplus of up to a plane, may come from that limit or from only a slight preference"]}, "run_times": ["structure search with the learned potential PET-MAD, 3 runs (166 to 197 atoms): 642 to 1,130 s each on 16 vCPUs (AMD EPYC, Intel Xeon).", "r²SCAN relaxation in our DFT code (184 atoms): 405 s on 16 vCPUs (AMD EPYC).", "r²SCAN single point in our DFT code (184 atoms): 1,646 s on 60 vCPUs (Intel Xeon).", "r²SCAN relaxation in our DFT code (197 atoms): 652 s on 60 vCPUs (AMD EPYC).", "r²SCAN single point in our DFT code (197 atoms): 340 s on 60 vCPUs (AMD EPYC)."]}